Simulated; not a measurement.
{"formula": "AgAuTeSe3", "space_group": "P2_1/m", "property": "point defect", "of": {"defect": "S on Se's site", "site": ["Se", "2e", 0.3977, 0.25, 0.35]}, "method": {"name": "r²SCAN+rVV10 supercell at one k-point, searched from several starting structures in PBEsol, corrected for its size, and set against HSE06's band edges", "program": "VASP 6.6.1, with our DFT code for the band edges and the permittivity, and pydefect 0.10.1 for the correction", "known_error": "This sort of defect wasn't checked systematically, but donors' levels deeper than 0.1 eV were 0.4 eV from measured ones on average, and anion vacancies' 0.6 eV; formation energies were 0.5 eV off for Schottky and Frenkel pairs, nearly all in halides, and a like calculation of neutral oxygen vacancies was 0.8 eV off; those tests had no host whose gap r²SCAN closes."}, "notes": ["An electron that might trap itself beside it wasn't sought. Only the nearest neighbours are listed, so longer bonds may be left out.", "The remaining notes are on the crystal's structure and ground state.", "r²SCAN+rVV10 puts Cu's and Ag's filled d levels too high, so such a compound's gap is typically 0.6 to 1.1 eV too narrow, and can close."], "caution": "Some of these results are doubtful; see the notes after them.", "values": {"host_band_gap_eV": 0.22, "stable_charges": [0], "transition_levels": [], "formation_energy_with_fermi_level_at_valence_band_top_eV": {"0": 0.14}, "formation_energy_with_fermi_level_in_mid_gap_eV": 0.14, "growth_for_these_energies": {"favours_the_defect": "most", "chemical_potentials_from_elements_at_0_K_eV": {"S": -0.06, "Se": -0.05}, "in_equilibrium_with": ["the phases into which the crystal would decompose, in its place", "solid AgSe₂ (structure by analogy)", "solid AgS₂ (structure by analogy)"]}}, "structure": {"cell": {"a": 4.437, "b": 7.856, "c": 8.646, "beta": 96.69}, "sites": [["Ag", "2e", 0.4893, 0.25, 0.6482], ["Au", "2a", 0, 0, 0], ["Te", "2e", 0.3828, 0.25, 0.9502], ["Se", "2e", 0.3977, 0.25, 0.35], ["Se", "4f", 0.0628, 0.0102, 0.2923]], "relaxed_in": "r²SCAN+rVV10", "starting_structure": "a calculated one, made by putting other elements into a structure from the Materials Project or the Crystallography Open Database and relaxing it with the learned potential PET-OMat"}, "ground_state": {"method": "r²SCAN+rVV10", "program": "our DFT code", "energy_above_hull_meV_per_atom": 36, "magnetic_order": "none"}, "notes_on_the_results": {"notes": ["Charges from +2 to −2 were calculated, in a supercell of 48 atoms whose images lie 11.6 Å apart. There, at one mean-value k-point, away from Γ, VASP relaxed 16 defect structures with PBEsol, and then, with r²SCAN+rVV10, the best at each charge that the defect held. A relaxation stops, often at its first step in the second functional, once it is predicted to gain under 4 meV more in the first or 8 meV in the second, and that gain is counted. One that runs out of steps may have up to 50 meV left. The size correction (after Kumagai and Oba) uses a static permittivity of 11 to 28 by axis, from our DFT code's perturbation theory with r²SCAN. That functional gives this crystal next to no gap, so the permittivity is a rough one, from a coarse k-mesh that avoids the points of high symmetry, and with the response to a field in HSE06. Of two sites it is on the one that is lowest at a charge of 0, by 0.05 eV in PBEsol. Its other charges were started only there, and on another site its levels may differ.", "Aligned by the mean electrostatic potential, HSE06's valence-band top lies 0.25 eV below r²SCAN+rVV10's, and its conduction-band bottom 0.07 eV above r²SCAN+rVV10's, whose bands overlap by 0.10 eV with the supercell's settings. Since its bands meet or nearly do, r²SCAN+rVV10's edges needn't be the same states as HSE06's, so whatever rests on them is rough. Spin–orbit coupling is left out, and may narrow that gap by up to a few tenths of an eV. Unless it is said below, a deep level stays put while those edges move, so its depth changes by that edge's shift.", "The defect is neutral at every Fermi level, with no level in the gap.", "At a charge of 0, it has 2 Se at 2.29 Å and 1 Ag at 2.47 Å, where Se had 2 Se at 2.42 Å and 1 Ag at 2.56 Å.", "These energies put the crystal 36 meV per atom above its competing phases of other formulas, so it is taken as level with them, which narrows the chemical potentials' range or fixes them."]}, "run_times": {"this_property": ["Our DFT code, r²SCAN single point, 2 runs (12 atoms): 9 s (45 k-points) and 44 s (300 k-points) on 4 vCPUs (Intel Xeon 6975P-C).", "Our DFT code, r²SCAN single point with band energies, 3 runs (12 atoms): from 22 s (160 k-points, bands at 10 k-points) to 40 s (160 k-points, bands at 248 k-points) on 4 vCPUs, summing to 85 s.", "Our DFT code, HSE06 single point with band energies (12 atoms, 54 k-points, bands at 7 k-points): 5.2 min on 16 vCPUs (Intel Xeon Platinum 8488C).", "Our DFT code, HSE06 single point (12 atoms, 54 k-points): 3.8 min on 16 vCPUs (AMD EPYC).", "Our DFT code, r²SCAN DFPT permittivity and Born charges with their ground state, stopped by an error (12 atoms, 45 k-points): 8.2 min on 16 vCPUs (Intel Xeon).", "Our DFT code, HSE06 DFPT permittivity and Born charges with their ground state (12 atoms, 45 k-points): 31 min on 32 vCPUs (AMD EPYC).", "Our DFT code, r²SCAN DFPT Γ-point phonons with their ground state (12 atoms, 45 k-points): 69 min on 4 vCPUs (Intel Xeon 6975P-C).", "pydefect, finite-size charge corrections, 12 runs: 1 to 2 s each on 4 vCPUs, summing to 22 s.", "Its runs, timed or not, include those on the perfect crystal, and any on an element, but not those behind its hull of competing phases."]}}